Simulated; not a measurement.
{"formula": "RbMnAuCl6", "space_group": "C2", "property": "band gap", "method": {"name": "HSE06, without phonons or spin–orbit coupling, but for the values that name the coupling", "program": "dft", "known_error": "We have no test on such magnets, and in our tests on 44 magnetic insulators of 3d metals HSE06 missed the measured gap by 0.7 eV on average."}, "notes": ["The least direct gap is taken within one spin.", "HSE06's band edges were sought on its k-mesh, at points where the ground state's bands lie at or near their edges, and where its own levels pointed to a narrower gap. So a place that symmetry doesn't fix is usually taken from those bands, and is only rough.", "That is with the moments along c, and is only an estimate, since a magnet's band edges may be other states in the two methods.", "Coordinates of k are in the reciprocal axes of the conventional cell.", "The remaining notes are on the crystal's structure and ground state.", "r²SCAN+U+rVV10 can choose the wrong magnetic order, or give one to a crystal that really has none."], "caution": "The crystal's structure or ground state is in some doubt; see the notes after the results.", "values": {"band_gap_eV": 2.02, "gap_type": "between opposite spins", "valence_top_at": "near k = (0.36, 0.82, −0.15)", "conduction_bottom_at": "near k = (0, 0.56, 0.5)", "least_direct_gap_eV": 2.07, "least_direct_gap_at": "zone-boundary point k = (0.5, 0.5, 0)", "band_gap_with_spin_orbit_eV": 2.06, "sizes_of_the_largest_moments_within_atomic_spheres_μB": {"Mn": 4.39}}, "structure": {"cell": {"a": 7.033, "b": 10.341, "c": 7.378, "beta": 97.93}, "sites": [["Rb", "2a", 0, 0, 0], ["Mn", "2b", 0, 0.3365, 0.5], ["Au", "2b", 0, 0.7057, 0.5], ["Cl", "4c", 0.142, 0.5427, 0.6835], ["Cl", "4c", 0.1715, 0.2257, 0.7531], ["Cl", "4c", 0.1845, 0.8608, 0.6683]], "relaxed_in": "r²SCAN+U+rVV10 (U = 1.7 eV on Mn)", "starting_structure": "a calculated one from the Alexandria database"}, "ground_state": {"method": "r²SCAN+U+rVV10", "program": "dft", "energy_above_hull_meV_per_atom": 93, "band_gap_eV": 1.17, "band_gap_with_spin_orbit_eV": 1.21, "magnetic_order": "ferromagnetic", "kind_of_order_is_decided_in_this_method": false}, "notes_on_the_results": {"notes": ["The valence top is in the majority spin, and the conduction bottom in the other.", "The gap with spin–orbit coupling is HSE06's, plus the 0.04 eV that the coupling adds to the gap in r²SCAN+U+rVV10 on this structure.", "The remaining notes are on the crystal's structure and ground state.", "The magnetic order is undecided, since the lowest states are too close to rank with confidence."]}, "run_times": {"this_property": ["HSE06 single point with band energies (9 atoms, 24 k-points, bands at 5 k-points, spin-polarised): 20 s on 16 vCPUs (AMD EPYC)."]}}